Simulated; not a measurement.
{"formula": "Sc4MgAg", "space_group": "P4/mmm", "property": "magnetic moments under pressure", "method": {"name": "r²SCAN, from cells of slightly less and more volume with the shape and atoms relaxed, at 0 K", "program": "dft", "known_error": "In our tests of r²SCAN on three strongly magnetic metals, the net moment's fall with pressure was within 12% of the measured one in two of them, but three times too small in YFe₂, and in 29 crystals whose d ln m/d ln V was 1 or more, another meta-GGA found no magnetic order in half, and typically differed by a factor of two in the rest."}, "notes": ["The remaining notes are on the crystal's structure and ground state.", "r²SCAN can give a metal moments that are too large, or that the real one lacks, and can choose the wrong order."], "caution": "The crystal's structure or ground state is in some doubt; see the notes after the results.", "values": {"log_moment_slope_with_log_volume": -0.29, "hydrostatic_bulk_modulus_GPa": 59.0}, "structure": {"cell": {"a": 3.367, "c": 12.098}, "sites": [["Sc", "2g", 0, 0, 0.3552], ["Sc", "2h", 0.5, 0.5, 0.1745], ["Mg", "1a", 0, 0, 0], ["Ag", "1d", 0.5, 0.5, 0.5]], "relaxed_in": "r²SCAN", "starting_structure": "a calculated one from the Alexandria database"}, "ground_state": {"method": "r²SCAN", "program": "dft", "energy_above_hull_meV_per_atom": 20, "magnetic_order": "ferromagnetic", "kind_of_order_is_decided_in_this_method": false}, "notes_on_the_results": {"notes": ["With 2% less and more volume (steps of 0.02 in ln V), and the shape and atoms relaxed, in the same magnetic order, the pressure changes by +1.22 and −1.14 GPa, which is a bulk modulus of 59.0 GPa. Each 1% of volume changes a by 0.25% and c by 0.49%.", "The integral of the spin density's size, which is 0.47 μB per atom, changes by +0.57% when squeezed and by −0.59% when stretched, so d ln m/d ln V is −0.29. The net moment changes by +0.017 and −0.018 μB per formula unit.", "The remaining notes are on the crystal's structure and ground state.", "The magnetic order is undecided, since the lowest states are too close to rank with confidence."]}, "run_times": {"this_property": ["r²SCAN relaxation in a fixed cell, 7 runs (6 atoms, 676 k-points, spin-polarised): from 11 s (1 step) to 27 s (3 steps) on 16 vCPUs, summing to 2.1 min."]}}